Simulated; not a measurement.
{"series": "recombinative desorption, as the cover of the other sites changes (reaction: CH₃* + H* → CH₄(g); crystal: Ge; face: (001)-2×1; at neighbouring atoms of two dimers in one row (Ge–CH₃ and Sn–H))", "what_changes": "the cover of the other sites", "about": "These values are gathered from the members' own records, and the series may have further members that aren't given here. A pair of members is compared in the methods that have both. The methods disagree on it if two put it in opposite orders, each by more than any stated margin, and it's otherwise too close to tell if one is within that margin. Signs are counted likewise. A percentage is null where the mean size is within the margin. Agreement between methods doesn't show that they're right.", "quantities": [{"quantity": "the barrier from the lowest earlier minimum on the surface to the saddle, in eV", "methods_and_checks": [{"for": ["H"], "about": "Plane-wave PAW DFT on slabs in the DFT code, with no zero-point terms. A learned potential proposed the structures, r²SCAN+rVV10 converged them, and any other method is a single point on those. This sort of step missed our check against measurements. Against 6 measured barriers to the desorption of H₂ from Si, Ge and diamond, and of HCl and HBr from Ge, with zero-point terms added and the lowest of our mechanisms for each, r²SCAN+rVV10 was off by 0.33 eV on average (15% of their mean size), and too high in 4. On the same structures the error was 0.34 eV (15%) in HSE06-D3(BJ), 0.43 eV (19%) in rev-vdW-DF2, 0.49 eV (21%) in RPBE. Of 8 differences over 0.3 eV between those cases, r²SCAN+rVV10 had the right sign in 8, and was off by 0.63 eV (39%) on average. Most of the references rest on desorption peaks with an assumed prefactor, and are uncertain by about 15%. The largest misses, on diamond, are each for one mechanism. RPBE has no dispersion term, so can put a state that dispersion binds, as it does a large adsorbed molecule, far too high. The methods' agreement is therefore also counted without it. A value “on a cluster” is a hybrid's on the slab, corrected to the named method on a cluster that is cut from it, and so isn't independent of that hybrid's."}, {"for": ["none"], "about": "Plane-wave PAW DFT on slabs in the DFT code, with no zero-point terms. A learned potential proposed the structures, r²SCAN+rVV10 converged them, and any other method is a single point on those. This sort of step missed our check against measurements. Against 6 measured barriers to the desorption of H₂ from Si, Ge and diamond, and of HCl and HBr from Ge, with zero-point terms added and the lowest of our mechanisms for each, r²SCAN+rVV10 was off by 0.33 eV on average (15% of their mean size), and too high in 4. On the same structures the error was 0.34 eV (15%) in HSE06-D3(BJ), 0.43 eV (19%) in rev-vdW-DF2, 0.49 eV (21%) in RPBE. Of 8 differences over 0.3 eV between those cases, r²SCAN+rVV10 had the right sign in 8, and was off by 0.63 eV (39%) on average. Most of the references rest on desorption peaks with an assumed prefactor, and are uncertain by about 15%. The largest misses, on diamond, are each for one mechanism. RPBE has no dispersion term, so can put a state that dispersion binds, as it does a large adsorbed molecule, far too high. The methods' agreement is therefore also counted without it."}], "members": [{"member": "H", "r²SCAN+rVV10": 2.23, "HSE06-D3(BJ)": 2.36, "rev-vdW-DF2": 1.94, "RPBE": 2.01, "ωB97M-V on a cluster": 2.68}, {"member": "none", "r²SCAN+rVV10": 2.42, "HSE06-D3(BJ)": 2.56, "rev-vdW-DF2": 2.1, "RPBE": 2.17}], "agreement": {"margin": 0.03, "all methods but RPBE and ωB97M-V on a cluster": {"on_each_member's_sign": {"agree": 2, "disagree": 0}, "on_each_pair's_order": {"agree": 1, "disagree": 0}}, "all methods": {"on_each_member's_sign": {"agree": 2, "disagree": 0}, "on_each_pair's_order": {"agree": 1, "disagree": 0}}, "HSE06-D3(BJ) against r²SCAN+rVV10": {"on_each_member's_sign": {"agree": 2, "disagree": 0}, "on_each_pair's_order": {"agree": 1, "disagree": 0}, "mean_difference": 0.135, "mean_absolute_difference_as_percent_of_the_mean_size": 5.8, "mean_absolute_difference_in_changes_between_members_as_percent_of_their_mean_size": 5.3}, "rev-vdW-DF2 against r²SCAN+rVV10": {"on_each_member's_sign": {"agree": 2, "disagree": 0}, "on_each_pair's_order": {"agree": 1, "disagree": 0}, "mean_difference": -0.305, "mean_absolute_difference_as_percent_of_the_mean_size": 13.1, "mean_absolute_difference_in_changes_between_members_as_percent_of_their_mean_size": 15.8}, "RPBE against r²SCAN+rVV10": {"on_each_member's_sign": {"agree": 2, "disagree": 0}, "on_each_pair's_order": {"agree": 1, "disagree": 0}, "mean_difference": -0.235, "mean_absolute_difference_as_percent_of_the_mean_size": 10.1, "mean_absolute_difference_in_changes_between_members_as_percent_of_their_mean_size": 15.8}}}, {"quantity": "the largest rise on the whole way from the reactants to the products, any desorption included, in eV", "methods_and_checks": [{"for": ["H"], "about": "Plane-wave PAW DFT on slabs in the DFT code, with no zero-point terms. A learned potential proposed the structures, r²SCAN+rVV10 converged them, and any other method is a single point on those. This sort of step missed our check against measurements. Against 6 measured barriers to the desorption of H₂ from Si, Ge and diamond, and of HCl and HBr from Ge, with zero-point terms added and the lowest of our mechanisms for each, r²SCAN+rVV10 was off by 0.33 eV on average (15% of their mean size), and too high in 4. On the same structures the error was 0.34 eV (15%) in HSE06-D3(BJ), 0.43 eV (19%) in rev-vdW-DF2, 0.49 eV (21%) in RPBE. Of 8 differences over 0.3 eV between those cases, r²SCAN+rVV10 had the right sign in 8, and was off by 0.63 eV (39%) on average. Most of the references rest on desorption peaks with an assumed prefactor, and are uncertain by about 15%. The largest misses, on diamond, are each for one mechanism. RPBE has no dispersion term, so can put a state that dispersion binds, as it does a large adsorbed molecule, far too high. The methods' agreement is therefore also counted without it. A value “on a cluster” is a hybrid's on the slab, corrected to the named method on a cluster that is cut from it, and so isn't independent of that hybrid's."}, {"for": ["none"], "about": "Plane-wave PAW DFT on slabs in the DFT code, with no zero-point terms. A learned potential proposed the structures, r²SCAN+rVV10 converged them, and any other method is a single point on those. This sort of step missed our check against measurements. Against 6 measured barriers to the desorption of H₂ from Si, Ge and diamond, and of HCl and HBr from Ge, with zero-point terms added and the lowest of our mechanisms for each, r²SCAN+rVV10 was off by 0.33 eV on average (15% of their mean size), and too high in 4. On the same structures the error was 0.34 eV (15%) in HSE06-D3(BJ), 0.43 eV (19%) in rev-vdW-DF2, 0.49 eV (21%) in RPBE. Of 8 differences over 0.3 eV between those cases, r²SCAN+rVV10 had the right sign in 8, and was off by 0.63 eV (39%) on average. Most of the references rest on desorption peaks with an assumed prefactor, and are uncertain by about 15%. The largest misses, on diamond, are each for one mechanism. RPBE has no dispersion term, so can put a state that dispersion binds, as it does a large adsorbed molecule, far too high. The methods' agreement is therefore also counted without it."}], "members": [{"member": "H", "r²SCAN+rVV10": 2.23, "HSE06-D3(BJ)": 2.36, "rev-vdW-DF2": 1.94, "RPBE": 2.01, "ωB97M-V on a cluster": 2.68}, {"member": "none", "r²SCAN+rVV10": 2.42, "HSE06-D3(BJ)": 2.56, "rev-vdW-DF2": 2.1, "RPBE": 2.17}], "agreement": {"margin": 0.03, "all methods but RPBE and ωB97M-V on a cluster": {"on_each_member's_sign": {"agree": 2, "disagree": 0}, "on_each_pair's_order": {"agree": 1, "disagree": 0}}, "all methods": {"on_each_member's_sign": {"agree": 2, "disagree": 0}, "on_each_pair's_order": {"agree": 1, "disagree": 0}}, "HSE06-D3(BJ) against r²SCAN+rVV10": {"on_each_member's_sign": {"agree": 2, "disagree": 0}, "on_each_pair's_order": {"agree": 1, "disagree": 0}, "mean_difference": 0.135, "mean_absolute_difference_as_percent_of_the_mean_size": 5.8, "mean_absolute_difference_in_changes_between_members_as_percent_of_their_mean_size": 5.3}, "rev-vdW-DF2 against r²SCAN+rVV10": {"on_each_member's_sign": {"agree": 2, "disagree": 0}, "on_each_pair's_order": {"agree": 1, "disagree": 0}, "mean_difference": -0.305, "mean_absolute_difference_as_percent_of_the_mean_size": 13.1, "mean_absolute_difference_in_changes_between_members_as_percent_of_their_mean_size": 15.8}, "RPBE against r²SCAN+rVV10": {"on_each_member's_sign": {"agree": 2, "disagree": 0}, "on_each_pair's_order": {"agree": 1, "disagree": 0}, "mean_difference": -0.235, "mean_absolute_difference_as_percent_of_the_mean_size": 10.1, "mean_absolute_difference_in_changes_between_members_as_percent_of_their_mean_size": 15.8}}}, {"quantity": "the reaction energy, in eV", "methods_and_checks": [{"for": ["H"], "about": "Plane-wave PAW DFT on slabs in the DFT code, with no zero-point terms. A learned potential proposed the structures, r²SCAN+rVV10 converged them, and any other method is a single point on those. This sort of step missed our check against measurements. Against 6 measured barriers to the desorption of H₂ from Si, Ge and diamond, and of HCl and HBr from Ge, with zero-point terms added and the lowest of our mechanisms for each, r²SCAN+rVV10 was off by 0.33 eV on average (15% of their mean size), and too high in 4. On the same structures the error was 0.34 eV (15%) in HSE06-D3(BJ), 0.43 eV (19%) in rev-vdW-DF2, 0.49 eV (21%) in RPBE. Of 8 differences over 0.3 eV between those cases, r²SCAN+rVV10 had the right sign in 8, and was off by 0.63 eV (39%) on average. Most of the references rest on desorption peaks with an assumed prefactor, and are uncertain by about 15%. The largest misses, on diamond, are each for one mechanism. RPBE has no dispersion term, so can put a state that dispersion binds, as it does a large adsorbed molecule, far too high. The methods' agreement is therefore also counted without it. A value “on a cluster” is a hybrid's on the slab, corrected to the named method on a cluster that is cut from it, and so isn't independent of that hybrid's."}, {"for": ["none"], "about": "Plane-wave PAW DFT on slabs in the DFT code, with no zero-point terms. A learned potential proposed the structures, r²SCAN+rVV10 converged them, and any other method is a single point on those. This sort of step missed our check against measurements. Against 6 measured barriers to the desorption of H₂ from Si, Ge and diamond, and of HCl and HBr from Ge, with zero-point terms added and the lowest of our mechanisms for each, r²SCAN+rVV10 was off by 0.33 eV on average (15% of their mean size), and too high in 4. On the same structures the error was 0.34 eV (15%) in HSE06-D3(BJ), 0.43 eV (19%) in rev-vdW-DF2, 0.49 eV (21%) in RPBE. Of 8 differences over 0.3 eV between those cases, r²SCAN+rVV10 had the right sign in 8, and was off by 0.63 eV (39%) on average. Most of the references rest on desorption peaks with an assumed prefactor, and are uncertain by about 15%. The largest misses, on diamond, are each for one mechanism. RPBE has no dispersion term, so can put a state that dispersion binds, as it does a large adsorbed molecule, far too high. The methods' agreement is therefore also counted without it."}], "members": [{"member": "H", "r²SCAN+rVV10": 0.87, "HSE06-D3(BJ)": 0.91, "rev-vdW-DF2": 0.47, "RPBE": 0.17, "ωB97M-V on a cluster": 1.04}, {"member": "none", "r²SCAN+rVV10": 0.32, "HSE06-D3(BJ)": 0.27, "rev-vdW-DF2": -0.01, "RPBE": -0.34}], "agreement": {"margin": 0.03, "all methods but RPBE and ωB97M-V on a cluster": {"on_each_member's_sign": {"agree": 1, "disagree": 0, "too_close_to_tell": 1}, "on_each_pair's_order": {"agree": 1, "disagree": 0}}, "all methods": {"on_each_member's_sign": {"agree": 1, "disagree": 1}, "on_each_pair's_order": {"agree": 1, "disagree": 0}}, "HSE06-D3(BJ) against r²SCAN+rVV10": {"on_each_member's_sign": {"agree": 2, "disagree": 0}, "on_each_pair's_order": {"agree": 1, "disagree": 0}, "mean_difference": -0.005, "mean_absolute_difference_as_percent_of_the_mean_size": 7.6, "mean_absolute_difference_in_changes_between_members_as_percent_of_their_mean_size": 16.4}, "rev-vdW-DF2 against r²SCAN+rVV10": {"on_each_member's_sign": {"agree": 1, "disagree": 0, "too_close_to_tell": 1}, "on_each_pair's_order": {"agree": 1, "disagree": 0}, "mean_difference": -0.365, "mean_absolute_difference_as_percent_of_the_mean_size": 61.3, "mean_absolute_difference_in_changes_between_members_as_percent_of_their_mean_size": 12.7}, "RPBE against r²SCAN+rVV10": {"on_each_member's_sign": {"agree": 1, "disagree": 1}, "on_each_pair's_order": {"agree": 1, "disagree": 0}, "mean_difference": -0.68, "mean_absolute_difference_as_percent_of_the_mean_size": 114.3, "mean_absolute_difference_in_changes_between_members_as_percent_of_their_mean_size": 7.3}}}]}